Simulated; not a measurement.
{"formula": "YScAl2", "space_group": "P4/mmm", "property": "optical response and colour of a metal", "method": {"name": "r²SCAN", "program": "dft", "known_error": "In our tests on 21 metals, its reflectance near 633 nm missed the measured one by 4 percentage points in the median, but by 19 to 28 in copper, TiN and AuAl₂, and in an earlier test by 38 in VN."}, "notes": ["The spectrum is that of independent particles, without local fields or spin–orbit coupling. The free electrons' damping isn't calculated, but taken as 0.1 eV. The transitions between bands are smeared by 0.1 eV, and their lifetimes, which would smooth peaks and dips, are left out.", "A reflectance is a flat surface's at normal incidence, and the colour is that of its mirror reflection in daylight. They and ε are means over polarisations. The film is free-standing and has that mean ε, and the sunlight is AM1.5G. The sphere is far smaller than the wavelength, and a value for a range is a mean over photon energy.", "The lowest plasmon is taken as the first energy at which ε₁ rises through zero with an ε₂ under 2, or under 5 if that zero is sharp. The strongest peak of energy loss can lie far higher. Over 8 eV ε₁ often grazes zero, so the plasmon can be many eV wide, and another zero could have counted. Its energy hasn't been tested against measurement."], "values": {"unscreened_plasma_energy_of_free_electrons_eV": 3.69, "polarisation_of_plasmon_and_onset": "none, as they are those of the mean ε", "lowest_plasmon_eV": 14.08, "interband_onset_eV": null, "reflectance_percent": {"450 nm": 56, "550 nm": 62, "633 nm": 60, "650 nm": 59}, "permittivity_at_633_nm": {"ε1": 1.3, "ε2": 30}, "interband_ε2": {"0.5 eV": 6.7, "0.75 eV": 14, "1 eV": 19, "1.25 eV": 30, "1.5 eV": 33, "2 eV": 30, "3 eV": 16, "5 eV": 4.9}, "colour_CIELAB": {"L*": 82, "a*": -2, "b*": 4, "C*": 5}, "sunlight_absorbed_by_an_opaque_piece_percent": 43, "daylight_through_a_10_nm_film_percent": 17, "width_of_hyperbolic_range_eV": 0.0, "absorption_of_a_small_sphere_in_water_um2_per_um3": {"400 to 700 nm": 13, "700 to 1350 nm": 3.4}, "mean_interband_ε2_from_800_to_2500_nm": 21}, "structure": {"cell": {"a": 3.496, "c": 6.95}, "sites": [["Y", "1a", 0, 0, 0], ["Sc", "1b", 0, 0, 0.5], ["Al", "2h", 0.5, 0.5, 0.2749]], "relaxed_in": "r²SCAN", "starting_structure": "a calculated one from the Alexandria database"}, "ground_state": {"method": "r²SCAN", "program": "dft", "energy_above_hull_meV_per_atom": 35, "magnetic_order": "none"}, "notes_on_the_results": {"notes": ["The mean ε₁ first rises through zero at 0.63 eV, but with an ε₂ of 17 that is too damped to count as a plasmon. The lowest zero that is sharp, or has little loss, is the plasmon at 14.08 eV.", "Up to 8 eV, the mean ε₂ of the transitions between bands has local peaks of 33 at 1.6 eV and 7.4 at 6.2 eV. It is already over 1 at 0.3 eV, the lowest energy that is looked at, so no onset is given. A clear window, in which it stays under 1 just above the plasmon, is looked for only where the plasmon lies under 5 eV.", "At 633 nm, by axis, ε is 2.6 + 31i across c and −1.1 + 29i along c.", "Between 0.5 and 5 eV, a small sphere of it in water absorbs with its most prominent peak at 4.80 eV, where its cross-section for each volume is 109 μm² per μm³ and ε is −2.5 + 3.7i for the polarisation that absorbs most. The sphere's plasmon needs ε₁ near −3.5 and a small ε₂.", "From 5.29 eV to 5.72 eV, ε₁ is negative for one polarisation and positive for another, and that is the widest of several such stretches. But to count as hyperbolic it has to be larger in size than ε₂ in both, and no such range is 0.05 eV wide. Within that stretch it comes nearest at 5.40 eV, where ε is −1.2 + 5.4i across c and 0.48 + 5.2i along c."]}, "run_times": {"this_property": ["r²SCAN single point with independent-particle optics (4 atoms, 810 k-points, 405-point k-mesh for the optics, 51 bands, k·p interpolation between the k-points): 26 s on 4 vCPUs (AMD EPYC)."]}}